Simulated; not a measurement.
{"formula": "Co2Rh3", "space_group": "Immm", "property": "altermagnetism and spin splitting", "method": {"name": "r²SCAN", "program": "dft", "known_error": "Its classing of a given order agreed with a second analysis for all 137 antiferromagnets in our tests, so it is as sure as the calculated order and structure."}, "notes": ["The remaining notes are on the crystal's structure and ground state.", "r²SCAN puts the magnetic metals Cr, Fe and Co too low in energy beside many of their compounds, so one that has been made can seem unstable, most of all where that element is among its competing phases.", "r²SCAN can give a metal moments that are too large, or that the real one lacks, and can choose the wrong order."], "structure": {"cell": {"a": 2.654, "b": 3.68, "c": 13.13}, "sites": [["Co", "4i", 0, 0, 0.2032], ["Rh", "2a", 0, 0, 0], ["Rh", "4i", 0, 0, 0.3923]], "relaxed_in": "r²SCAN", "starting_structure": "a calculated one from the Alexandria database"}, "values": {"is_altermagnet": false, "largest_spin_moment_within_a_sphere_μB": 2.15}, "ground_state": {"method": "r²SCAN", "program": "dft", "energy_above_hull_meV_per_atom": 62, "magnetic_order": "antiferromagnetic"}, "notes_on_the_results": {"notes": ["In the calculated order, spins are parallel out to 5.31 Å, and opposed in all of the Co–Co pairs at 5.33 Å and in none at 5.81 Å. The real crystal's pattern can be another.", "It isn't an altermagnet, since a translation takes one spin's atoms to the other's, which makes the two spins' bands the same at every k-point. None of the orders that were searched is one."]}}